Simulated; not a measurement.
{"formula": "Au5InGe", "space_group": "P4/mmm", "property": "Mössbauer parameters", "of": {"nucleus": "197Au"}, "method": {"name": "r²SCAN", "program": "dft", "known_error": "Those of linear gold(I) were 11 to 38% too small, and those of square-planar gold(III) up to 1.9 mm/s off, most of all where the measured one is near zero."}, "notes": ["Spin–orbit coupling is left out, which can move the gradients at and beside Au and In. In our tests it moved some heavy elements' by next to nothing, and Bi's in Bi₂Se₃ by over half."], "structure": {"cell": {"a": 4.368, "c": 6.903}, "sites": [["Au", "1a", 0, 0, 0], ["Au", "4i", 0, 0.5, 0.2827], ["In", "1c", 0.5, 0.5, 0], ["Ge", "1b", 0, 0, 0.5]], "relaxed_in": "r²SCAN", "starting_structure": "a calculated one from the Alexandria database"}, "values": {"sites": {"Au1": {"isomer_shift_mm_per_s": null, "quadrupole_splitting_mm_per_s": -0.26, "Vzz_1e21_V_per_m2": -2.46, "asymmetry": 0, "Vzz_axis": "along c"}, "Au2": {"isomer_shift_mm_per_s": null, "quadrupole_splitting_mm_per_s": -0.54, "Vzz_1e21_V_per_m2": -4.7, "asymmetry": 0.69, "Vzz_axis": "at right angles to c"}}}, "ground_state": {"method": "r²SCAN", "program": "dft", "energy_above_hull_meV_per_atom": 63, "magnetic_order": "none"}, "notes_on_the_results": {"notes": ["The parameters are for atoms at rest. Velocities are for the γ ray of 77.3 keV. The splitting has the sign of eQVzz, for the ground level's tabulated quadrupole moment Q of +547 mb (Stone, IAEA, INDC(NDS)-0833, 2021). A site's number counts its element's sites in the structure's order.", "At Au1 the isomer shift comes out as −0.36 mm/s.", "At Au2 the isomer shift comes out as +1.03 mm/s.", "By Löwdin's projections in the DFT code, Au1's d orbitals hold 9.73 electrons, and dxy + dx²−y² − (dxz + dyz)/2 − dz² is −0.01, with z along the axis of Vzz; Au2's d orbitals hold 9.69 electrons, and dxy + dx²−y² − (dxz + dyz)/2 − dz² is +0.05, with z along the axis of Vzz. These counts move charge from anions to cations, so they compare only between sites with like neighbours, and to about 0.03 electron. A positive imbalance makes Vzz more positive, but uneven p orbitals, which aren't counted, often outweigh it.", "The isomer shift is against a source in Pt, from the density at the nucleus by a straight line that is fitted to the measured shifts of 12 sites. It misses those by nearly a fifth of their range, so the shift isn't given as a value."]}, "run_times": {"this_property": ["r²SCAN single point with electric field gradients (7 atoms, 3,042 k-points): 82 s on 4 vCPUs (Intel Xeon).", "r²SCAN single point with electric field gradients on a coarser k-mesh as a check (7 atoms, 1,440 k-points): 50 s on 4 vCPUs (Intel Xeon).", "r²SCAN single point (7 atoms, 640 k-points): 18 s on 4 vCPUs (AMD EPYC).", "Together these used 10 vCPU-minutes."]}}